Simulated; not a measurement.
{"formula": "CaIr", "space_group": "P6_3/mmc", "property": "Mössbauer parameters", "of": {"nucleus": "193Ir"}, "method": {"name": "r²SCAN", "program": "dft", "known_error": "These runs use's own PAW data, which differ from the ground state's."}, "notes": ["Spin–orbit coupling is left out, which can move the gradients at and beside Ir. In our tests it moved some heavy elements' by next to nothing, and Bi's in Bi₂Se₃ by over half."], "structure": {"cell": {"a": 4.832, "c": 4.792}, "sites": [["Ca", "2c", "1/3", "2/3", 0.25], ["Ir", "2a", 0, 0, 0]], "relaxed_in": "r²SCAN", "starting_structure": "a calculated one from the Alexandria database"}, "values": {"sites": {"Ir": {"isomer_shift_mm_per_s": 2.96, "quadrupole_splitting_mm_per_s": 3.21, "Vzz_1e21_V_per_m2": 20.8, "asymmetry": 0, "Vzz_axis": "along c (towards a neighbouring Ir)"}}}, "ground_state": {"method": "r²SCAN", "program": "dft", "energy_above_hull_meV_per_atom": 17, "magnetic_order": "none"}, "notes_on_the_results": {"notes": ["The parameters are for atoms at rest. Velocities are for the γ ray of 73 keV. The splitting has the sign of eQVzz, for the ground level's tabulated quadrupole moment Q of +751 mb (Stone, IAEA, INDC(NDS)-0833, 2021).", "By Löwdin's projections in the DFT code, Ir's d orbitals hold 8.12 electrons, and dxy + dx²−y² − (dxz + dyz)/2 − dz² is +0.59, with z along the axis of Vzz. These counts move charge from anions to cations, so they compare only between sites with like neighbours, and to about 0.03 electron. A positive imbalance makes Vzz more positive, but uneven p orbitals, which aren't counted, often outweigh it.", "The isomer shift is against Ir metal, from the density at the nucleus by a straight line that is fitted to the measured shifts of 7 sites. So few sites make the known error itself unsure, and five of them are complex ions, which we calculated in salts of our own choice."]}, "run_times": {"this_property": ["r²SCAN single point with electric field gradients (4 atoms, 23×23×23 k-mesh): 40 s on 4 vCPUs (Intel Xeon).", "r²SCAN single point with electric field gradients on a coarser k-mesh as a check (4 atoms, 17×17×17 k-mesh): 34 s on 4 vCPUs (Intel Xeon).", "r²SCAN single point (4 atoms, 14×14×14 k-mesh): 23 s on 4 vCPUs (Intel Xeon).", "Together these used 6.5 vCPU-minutes."]}}